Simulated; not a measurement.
{"formula": "Sr4MgIn", "space_group": "P4/mmm", "property": "plasma frequency and Fermi velocity", "method": {"name": "r²SCAN", "program": "The DFT code and BoltzTraP2 26.3.1", "known_error": "In our tests on 28 metals, its plasma frequencies missed the measured ones by 13% in the median and were mostly too high, most of all in the magnets Fe and FeSn, at 1.7 and 2.6 times the measured."}, "notes": ["BoltzTraP2 interpolated the bands from 540 irreducible k-points. The sums over the Fermi surface are at 300 K, without spin–orbit coupling. The plasma frequency is Drude's, unscreened. All electrons are taken to have one mean free path λ, which isn't calculated. Correlations that make electrons heavier are left out.", "These are the figures of the magnetic order that is given, and can change much with that order."], "caution": "The crystal's structure or ground state is in some doubt; see the notes after the results.", "structure": {"cell": {"a": 4.12, "c": 14.889}, "sites": [["Sr", "2g", 0, 0, 0.3683], ["Sr", "2h", 0.5, 0.5, 0.1431], ["Mg", "1a", 0, 0, 0], ["In", "1d", 0.5, 0.5, 0.5]], "relaxed_in": "r²SCAN", "starting_structure": "a calculated one from the Alexandria database"}, "values": {"plasma_frequency_eV": 2.97, "rms_fermi_velocity_1e5_m_per_s": 5.2, "resistivity_times_mean_free_path_1e-16_ohm_m2": 31.2, "lowest_plasma_frequency_eV": 1.88, "highest_plasma_frequency_eV": 3.39, "resistivity_times_mean_free_path_along_best_axis_1e-16_ohm_m2": 24.8, "resistivity_times_mean_free_path_along_worst_axis_1e-16_ohm_m2": 64.3, "spin_polarisation_of_current_percent": 9}, "ground_state": {"method": "r²SCAN", "program": "dft", "energy_above_hull_meV_per_atom": 49, "magnetic_order": "ferromagnetic", "kind_of_order_is_decided_in_this_method": false}, "notes_on_the_results": {"notes": ["The plasma frequency is 3.39 eV in the ab plane and 1.88 along c, with a root mean square of 2.97.", "The resistivity times λ is 24.8 × 10⁻¹⁶ Ω m² in the ab plane and 64.3 along c, with a harmonic mean of 31.2.", "The mean plasma frequency is 2.19 eV for the majority spin and 2.01 eV for the minority spin, which add in squares. In these sums the two spins have 0.21 and 0.31 states per eV and atom, with root-mean-square velocities of 6.05 and 4.55 × 10⁵ m/s. With one relaxation time, the current's spin polarisation is 9%, in favour of the majority spin.", "The remaining notes are on the crystal's structure and ground state.", "The magnetic order is undecided, since no order with opposed spins was tried. DFT often gives a metal weak moments that the real one lacks, so this one's may not be real."]}, "run_times": {"this_property": ["r²SCAN single point with band energies, 7 runs (6 atoms, 392 k-points, spin-polarised): from 20 s (bands at 44 k-points) to 31 s (bands at 320 k-points) on 16 vCPUs (AMD EPYC), summing to 3.0 min.", "BoltzTraP2, band interpolation and Boltzmann transport, 4 runs (6 atoms, 10 bands): from 6 s (44 irreducible k-points) to 6 s (540 irreducible k-points) on 4 vCPUs (AMD EPYC), summing to 24 s.", "Together these used 49 vCPU-minutes."]}}